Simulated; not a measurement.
{"formula": "ScRhZn4", "space_group": "F-43m", "property": "Bader charges", "method": {"name": "r²SCAN, with Bader's analysis of the density", "program": "our DFT code", "known_error": "In our tests on over 100 crystals, our DFT code's and VASP's mean charges of an element differed by 0.01 e in the median, and by about 0.3 e at most, in perchlorates, where our DFT code's match a calculation with all the electrons."}, "notes": ["A Bader charge is not an oxidation state: in a salt it's usually smaller, and in an alloy it also counts how the atoms share the space.", "Our own script averages the atoms' charges, and gives any maximum of the density on a bond between two like atoms of a non-metal or metalloid to those atoms.", "The remaining notes are on the crystal's structure and ground state.", "In an intermetallic compound, boride, carbide or silicide of a transition metal, the gap in r²SCAN can be too wide as well as too narrow."], "values": {"mean_charges_e": {"Sc": 1.59, "Rh": -0.94, "Zn": -0.16}, "mean_basin_volumes_Å3": {"Sc": 10.7, "Rh": 20.9, "Zn": 13.6}}, "structure": {"cell": {"a": 7.007}, "sites": [["Sc", "4a", 0, 0, 0], ["Rh", "4c", 0.25, 0.25, 0.25], ["Zn", "16e", 0.6243, 0.6243, 0.6243]], "relaxed_in": "r²SCAN", "starting_structure": "a calculated one from the Alexandria database"}, "ground_state": {"method": "r²SCAN", "program": "our DFT code", "energy_above_hull_meV_per_atom": 0, "magnetic_order": "none"}, "run_times": {"this_property": ["Our DFT code, r²SCAN single point with Bader charges (6 atoms, 432 k-points): 9 s on 4 vCPUs (AMD EPYC)."]}}